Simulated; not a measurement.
{"formula": "InVO4", "space_group": "Cmcm", "property": "relaxed structure and ground state", "method": {"name": "r²SCAN", "program": "ABINIT 10.8.3", "in_general": "The crystal is relaxed with density functional theory in ABINIT, a plane-wave PAW code, using r²SCAN, a meta-GGA functional, with spin. DFT starts from a learned potential's guess (PET-MAD or PET-OMat) where that lies near the starting structure, and from the starting structure too where the guess goes far. A few collinear magnetic orders are tried wherever a moment survives, and the relaxation keeps the starting symmetry unless such an order lowers it. All this is at 0 K, for perfectly ordered crystals, without zero-point energy, spin–orbit coupling, a Hubbard U or long-range dispersion forces. ABINIT's PAW files are the JTH set, which was made with PBE.", "caveats": ["With this program's PAW files, the formation energies of some oxides, nitrides and fluorides lay 0.04 to 0.07 eV per atom from another program's in tests."]}, "values": {"volume_Å3_per_atom": 13.58, "density_g_per_cm3": 4.68, "formation_energy_eV_per_atom": -2.251, "band_gap_eV": 3.55, "least_direct_gap_eV": 3.55, "magnetic_order": "none"}, "structure": {"cell": {"a": 5.753, "b": 8.529, "c": 6.644}, "sites": [["In", "4a", 0, 0, 0], ["V", "4c", 0, 0.3601, 0.25], ["O", "8f", 0, 0.2475, 0.045], ["O", "8g", 0.2427, 0.9753, 0.25]], "relaxed_in": "r²SCAN", "starting_structure": "a measured one from the Crystallography Open Database", "before_relaxation": {"space_group": "Cmcm", "cell": {"a": 5.765, "b": 8.542, "c": 6.592}, "sites": [["In", "4a", 0, 0, 0], ["V", "4c", 0, 0.3626, 0.25], ["O", "8f", 0, 0.2503, 0.0434], ["O", "8g", 0.2407, 0.9787, 0.25]]}}, "measured": ["Measured at an unlisted temperature: a = 5.765 Å, b = 8.542 Å and c = 6.592 Å (Touboul and Tolédano, Acta Crystallographica B 36, 240, 1980; COD 2106117). The relaxed volume is 0.4% larger. In the measured cell, the relaxed fractional coordinates put every atom within 0.04 Å of its measured place."], "notes_on_the_results": {"notes": ["Relaxed InVO₄: space group Cmcm, 12 atoms in the primitive cell, 13.58 Å³ per atom, 4.68 g/cm³", "Neighbours: In has 6 O (2 at 2.13 and 4 at 2.18 Å) [InO₆ octahedron, angles 80 to 100°]. V has 4 O (2 at 1.67 and 2 at 1.78 Å) [VO₄ tetrahedron]. O1 has 1 V at 1.67 Å and 1 In at 2.13 Å (V–O–In 133°). O2 has 1 V at 1.78 Å and 2 In at 2.18 Å. The shortest In–In distance is 3.32 Å and In–V 3.49 Å.", "Formation energy: −2.251 eV per atom, from fcc In (space group Fm-3m), bcc V (space group Im-3m) and O₂ molecules.", "Magnetism: no moments survive from a start with parallel spins.", "Band gap (r²SCAN): 3.55 eV, direct, at the zone-boundary point k = (0, 1, 0). Here k is in the reciprocal axes of the conventional cell."]}, "run_times": {"this_calculation": ["ABINIT, r²SCAN single point, 2 runs (12 atoms): 2.7 min (32 k-points, spin-polarised, light settings) and 2.9 min (144 k-points) on 16 vCPUs (AMD EPYC).", "The learned potential PET-OMat, finite-difference Hessian to precondition DFT's relaxation (12 atoms): 10 s on 4 vCPUs (Intel Xeon).", "ABINIT, r²SCAN relaxation (12 atoms, 32 k-points, 3 steps): 4.5 min on 16 vCPUs (AMD EPYC).", "ABINIT, r²SCAN single point with band energies (12 atoms, 60 k-points, bands at 89 k-points): 3.6 min on 16 vCPUs (AMD EPYC).", "Together these used 3.7 vCPU-hours."]}}